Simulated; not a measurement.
{"formula": "K2SrUTe4", "space_group": "P2/m", "property": "relaxed structure and formation energy", "method": {"name": "r²SCAN+rVV10", "program": "dft", "known_error": "On compounds of Pa to Cm in our tests, with or without rVV10, it missed over 50 measured formation enthalpies by 0.07 to 0.08 eV per atom and 147 volumes by 2.2% on average. Its competing phases and elements may have used any of our builds. Put on one zero, their energies agreed within 0.13 meV per atom in nine of ten, but about one magnetic run in fifty ended in another state."}, "notes": ["A learned potential took the relaxation's first steps, and DFT finished it. No distortion of lower symmetry was looked for, except any that an order of spins or orbitals brings, so the crystal may be unstable against one.", "The hull is built from a list of measured and predicted phases of these elements, in the same method. Most of those were relaxed by a learned potential and then loosely by DFT, which in a few left the potential's cell as it was.", "In our tests the cohesive energies of Th to Cm missed by up to 1 eV per atom.", "A label such as K1 counts that element's sites, in the structure's order.", "The formation energy is relative to bcc K, fcc Sr (ferromagnetic in r²SCAN+rVV10, unlike the real metal; the moments lower that metal by about 8 meV per Sr atom), α-U and trigonal Te.", "Our list of phases has no other structure of this formula, so none was compared.", "A partly filled 5f shell has several states in r²SCAN, and a calculation can end in one that is up to 0.1 eV per atom above the lowest, with another gap and another ranking of the magnetic orders.", "The moments on uranium are the spins alone, without the orbital moment, which opposes the spin and is usually as large or larger. The real moments on uranium, and their order, may be quite different, or they may vanish.", "Uranium has no stable isotope, so this crystal is radioactive.", "r²SCAN+rVV10 can choose the wrong magnetic order, or give one to a crystal that really has none."], "caution": "Some of these results are doubtful; see the notes after them.", "structure": {"cell": {"a": 8.042, "b": 4.644, "c": 8.466, "beta": 108.12}, "sites": [["K", "1a", 0, 0, 0], ["K", "1e", 0.5, 0.5, 0], ["Sr", "1f", 0, 0.5, 0.5], ["U", "1g", 0.5, 0, 0.5], ["Te", "2m", 0.2628, 0, 0.718], ["Te", "2n", 0.2777, 0.5, 0.2858]], "relaxed_in": "r²SCAN+rVV10", "before_relaxation": {"source": "a calculated one from the Alexandria database", "space_group": "P2/m", "cell": {"a": 8.13, "b": 4.66, "c": 8.6, "beta": 107.94}, "sites": [["K", "1a", 0, 0, 0], ["K", "1e", 0.5, 0.5, 0], ["Sr", "1f", 0, 0.5, 0.5], ["U", "1g", 0.5, 0, 0.5], ["Te", "2m", 0.2623, 0, 0.7149], ["Te", "2n", 0.2828, 0.5, 0.2919]]}}, "values": {"formation_energy_eV_per_atom": -1.424, "energy_above_hull_meV_per_atom": 8, "cohesive_energy_eV_per_atom": 3.9, "band_gap_eV": 0.35, "gap_is_direct": false, "least_direct_gap_eV": 0.6, "density_g_per_cm3": 5.05, "volume_Å3_per_atom": 37.56, "magnetic_order": "ferromagnetic", "kind_of_order_is_decided_in_this_method": true, "net_moment_μB_per_formula_unit": 2.0, "dimensions_of_bonding": 3, "is_polar": false, "nearest_neighbours_Å": {"U–Te": 3.04, "Sr–Te": 3.29, "K–Te": 3.43}, "neighbours": {"K1": "6 Te (4 at 3.59 and 2 at 3.65 Å) [KTe₆ octahedron, angles 81 to 99°]", "K2": "6 Te (2 at 3.43 and 4 at 3.45 Å) [KTe₆ octahedron, angles 79 to 101°]", "Sr": "6 Te at 3.29 Å [SrTe₆ octahedron, angles 83 to 97°]", "U": "6 Te (2 at 3.04 and 4 at 3.14 Å) [UTe₆ octahedron, angles 85 to 95°]", "Te1": "1 U at 3.04 Å, 2 Sr at 3.29 Å and 3 K (2 at 3.45 and 1 at 3.65 Å)", "Te2": "2 U at 3.14 Å, 1 Sr at 3.29 Å and 3 K (1 at 3.43 and 2 at 3.59 Å)"}, "lowest_mixture_of_other_formulas": [{"formula": "K2UTe3", "space_group": "C2/m", "share_of_atoms": 0.75, "formation_energy_eV_per_atom": -1.228, "structure_is_from": "the Materials Project"}, {"formula": "SrTe", "space_group": "Fm-3m", "share_of_atoms": 0.25, "formation_energy_eV_per_atom": -2.04, "structure_is_from": "the Materials Project"}], "energy_above_that_mixture_meV_per_atom": 8}, "notes_on_the_results": {"notes": ["Through its 6 Te, Sr shares edges with 2 Sr and 4 U. Through its 6 Te, U shares edges with 4 Sr and 2 U. That count leaves out K.", "The band gap is indirect, from Γ to the zone-boundary point k = (0, 0.5, 0). Both edges of the gap belong to the majority spin. The least direct gap within one spin lies at the zone-boundary point k = (0.5, 0, −0.5). Spin–orbit coupling, which is left out, splits the 5f bands of uranium, and may change the band gap markedly. Here k is in the reciprocal axes of the conventional cell.", "Its bands and formation energy have no values with spin–orbit coupling, since the further runs for that didn't find the crystal's gap again, even without the coupling. Those runs have no gap, with the coupling or without it.", "In r²SCAN+rVV10, a gap as narrow as this crystal's is often half the real one, or less."]}, "run_times": {"relaxation_and_ground_state": ["The learned potential PET-OMat, first guess at the structure, which DFT may not use (8 atoms): 7 s on 4 vCPUs (AMD EPYC).", "r²SCAN+rVV10 single point, 2 runs (8 atoms): 26 s (120 k-points, light settings) and 35 s (32 k-points, spin-polarised) on 4 vCPUs (Intel Xeon).", "r²SCAN+rVV10 single point, 13 runs (spin-polarised, light settings): from 11 s (8 atoms, 120 k-points) to 31 s (8 atoms, 128 k-points) on 16 vCPUs, summing to 4.3 min.", "r²SCAN+rVV10 relaxation, 2 runs (spin-polarised): 2.0 min (8 atoms, 140 k-points, 8 steps) and 4.1 min (16 atoms, 144 k-points, 4 steps) on 16 vCPUs.", "r²SCAN+rVV10 relaxation, 4 runs (spin-polarised): from 4.1 min (16 atoms, 72 k-points, 4 steps) to 13 min (8 atoms, 300 k-points, 6 steps) on 32 vCPUs (Intel Xeon), summing to 33 min.", "r²SCAN+rVV10 relaxation, with its SCF unconverged, 2 runs (8 atoms, spin-polarised): 5.1 min (288 k-points) and 5.7 min (300 k-points) on 16 vCPUs (Intel Xeon).", "r²SCAN+rVV10 single point, 2 runs (16 atoms, spin-polarised): 2.0 min (72 k-points) and 3.0 min (144 k-points) on 16 vCPUs (AMD EPYC).", "r²SCAN+rVV10 single point with band energies, 3 runs (8 atoms, spin-polarised): from 16 s (48 k-points, bands at 18 k-points) to 2.0 min (288 k-points, bands at 137 k-points) on 16 vCPUs (Intel Xeon), summing to 3.1 min.", "r²SCAN+rVV10+SOC single point with band energies (8 atoms, 48 k-points, bands at 18 k-points): 63 s on 16 vCPUs (Intel Xeon).", "Together these used 26 vCPU-hours."]}}